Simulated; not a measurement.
{"formula": "Ag3PbF7", "space_group": "Cm", "property": "relaxed structure and formation energy", "method": {"name": "r²SCAN", "program": "dft", "known_error": "On oxides and halides in our tests, it missed measured formation enthalpies by 0.07 eV per atom and volumes by 1% on average. Its competing phases and elements may have used any of our builds. Put on one zero, their energies agreed within 0.13 meV per atom in nine of ten, but about one magnetic run in fifty ended in another state."}, "notes": ["The values with spin–orbit coupling rest on a further run, with no atom moved. All the others leave it out. In our tests on four compounds of Pb, formation energies lay 0.12 eV per atom below measured enthalpies on average without the coupling, and 0.03 below with it.", "The hull is built from a list of measured and predicted phases of these elements, in the same method. Most of those were relaxed by a learned potential and then loosely by DFT, which in a few left the potential's cell as it was.", "In our tests the cohesive energies of 22 transition metals missed by 0.4 eV per atom on average, and a compound carries its elements' errors in proportion.", "Without spin–orbit coupling, which lowers free atoms of Tl, Pb, Bi and Po, the cohesive energy is too high.", "A label such as Ag1 counts that element's sites, in the structure's order.", "The formation energy is relative to fcc Ag, fcc Pb and F₂ molecules.", "Our list of phases has no other structure of this formula, so none was compared.", "r²SCAN puts Cu's and Ag's filled d levels too high, so such a compound's gap is typically 1 to 2 eV too narrow, and can close."], "caution": "Some of these results are doubtful; see the notes after them.", "structure": {"cell": {"a": 7.837, "b": 7.645, "c": 6.326, "beta": 120.55}, "sites": [["Ag", "2a", 0, 0, 0], ["Ag", "4b", -0.0023, 0.2258, 0.4131], ["Pb", "2a", 0.4483, 0, 0.9042], ["F", "2a", 0.1257, 0, 0.716], ["F", "2a", 0.3655, 0, 0.1829], ["F", "2a", 0.6603, 0, 0.7904], ["F", "4b", 0.1425, 0.3073, 0.1577], ["F", "4b", 0.3576, 0.2246, 0.6771]], "relaxed_in": "r²SCAN", "before_relaxation": {"source": "a calculated one from the Alexandria database", "space_group": "Cm", "cell": {"a": 8.21, "b": 7.923, "c": 6.877, "beta": 125.87}, "sites": [["Ag", "2a", 0, 0, 0], ["Ag", "4b", 0.0029, 0.262, 0.5085], ["Pb", "2a", 0.4608, 0, 0.9836], ["F", "2a", 0.1238, 0, 0.7426], ["F", "2a", 0.3627, 0, 0.2282], ["F", "2a", 0.6773, 0, 0.896], ["F", "4b", 0.1506, 0.3068, 0.2464], ["F", "4b", 0.3683, 0.2265, 0.7574]]}}, "values": {"formation_energy_eV_per_atom": -1.617, "energy_above_hull_meV_per_atom": 29, "cohesive_energy_eV_per_atom": 3.22, "band_gap_eV": 0.38, "gap_is_direct": false, "least_direct_gap_eV": 0.42, "density_g_per_cm3": 6.75, "volume_Å3_per_atom": 14.83, "magnetic_order": "none", "formation_energy_with_spin_orbit_eV_per_atom": -1.588, "band_gap_with_spin_orbit_eV": 0.3, "least_direct_gap_with_spin_orbit_eV": 0.35, "dimensions_of_bonding": 3, "is_polar": true, "nearest_neighbours_Å": {"Pb–F": 2.12, "Ag–F": 2.29}, "neighbours": {"Ag1": "7 F at 2.29 to 2.74 Å and 2 Ag at 3.14 Å", "Ag2": "6 F at 2.39 to 2.48 Å and 1 Ag at 3.14 Å [1 more F at 2.94 Å]", "Pb": "7 F at 2.12 to 2.18 Å", "F1, F2 and F4": "1 Pb at 2.14 to 2.18 Å and 3 Ag at 2.39 to 2.57 Å", "F3": "1 Pb at 2.12 Å and 1 Ag at 2.29 Å (Pb–F–Ag 133°)", "F5": "1 Pb at 2.12 Å and 3 Ag (1 at 2.44, 1 at 2.45 and 1 at 2.74 Å)"}, "shortest_distances_of_other_pairs_Å": {"Ag–Pb": 3.69}, "lowest_mixture_of_other_formulas": [{"formula": "AgPbF4", "space_group": "I4/mcm", "share_of_atoms": 0.545, "formation_energy_eV_per_atom": -1.962, "structure_is_from": "Alexandria"}, {"formula": "Ag3F4", "space_group": "I-42d", "share_of_atoms": 0.318, "formation_energy_eV_per_atom": -1.241, "structure_is_by_analogy": true}, {"formula": "AgF2", "space_group": "Pbca", "share_of_atoms": 0.136, "formation_energy_eV_per_atom": -1.328, "structure_is_from": "the Materials Project"}], "energy_above_that_mixture_meV_per_atom": 29}, "notes_on_the_results": {"notes": ["DFT reaches this structure both by itself and after a learned potential has taken the relaxation's first steps. No distortion of lower symmetry was looked for, except any that an order of spins or orbitals brings, so the crystal may be unstable against one.", "With a gap as narrow as this crystal's, r²SCAN can put the wrong valley lowest, as it does in Ge.", "The crystal's relaxation moved far from the starting structure.", "Through its 7 F, Ag1 shares edges with 4 Ag and 3 Pb, and corners with 4 Ag and 1 Pb. Through its 6 F, Ag2 shares edges with 4 Ag and 2 Pb, and corners with 4 Ag (Ag–F–Ag 77 to 117°) and 2 Pb. Through its 7 F, Pb shares edges with 7 Ag, and corners with 5 Ag.", "No lower state came from starting with parallel or opposed spins.", "The band gap is indirect, from the zone-boundary point k = (1, 0, −0.5) to Γ. The least direct gap lies at Γ. Here k is in the reciprocal axes of the conventional cell.", "Spin–orbit coupling changes the gap by at most a third, and on average narrows the direct gaps by under a third of the least one, so the bands are taken not to be inverted by it."]}, "run_times": {"relaxation_and_ground_state": ["The learned potential PET-MAD, first guess at the structure, which DFT may not use (11 atoms): 15 s on 4 vCPUs (AMD EPYC).", "r²SCAN single point, 9 runs (11 atoms): from 15 s (80 k-points, light settings) to 60 s (288 k-points) on 4 vCPUs (Intel Xeon), summing to 5.3 min.", "r²SCAN relaxation (11 atoms, 120 k-points, 8 steps): 11 s on 16 vCPUs (AMD EPYC).", "r²SCAN relaxation, 2 runs (11 atoms, 60 k-points): 19 s (2 steps) and 42 s (11 steps) on 4 vCPUs (Intel Xeon).", "r²SCAN single point with band energies (11 atoms, 147 k-points, bands at 222 k-points): 15 s on 16 vCPUs (AMD EPYC).", "r²SCAN single point with band energies (11 atoms, 147 k-points, bands at 29 k-points): 44 s on 4 vCPUs (Intel Xeon).", "r²SCAN+SOC single point with band energies, 2 runs (11 atoms, 80 k-points): 13 s (with a search for the band edges over many further k-points) and 20 s (bands at 11 k-points) on 16 vCPUs (Intel Xeon).", "Together these used 45 vCPU-minutes."]}}